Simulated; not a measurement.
{"formula": "Ba2AlSb2", "space_group": "Ibam", "property": "Bader charges", "method": {"name": "r²SCAN+rVV10, with Bader's analysis of the density", "program": "our DFT code", "known_error": "In our tests on over 100 crystals, our DFT code's and VASP's mean charges of an element differed by 0.01 e in the median, and by about 0.3 e at most, in perchlorates, where our DFT code's match a calculation with all the electrons."}, "notes": ["A Bader charge is not an oxidation state: in a salt it's usually smaller, and in an alloy it also counts how the atoms share the space.", "Our own script averages the atoms' charges, and gives any maximum of the density on a bond between two like atoms of a non-metal or metalloid to those atoms.", "Electrons between the atoms, as in an electride, count as an atom's unless the density has a maximum there.", "The values leave out spin–orbit coupling."], "values": {"mean_charges_e": {"Ba": 1.24, "Al": 1.13, "Sb": -1.8}, "mean_basin_volumes_Å3": {"Ba": 31.5, "Al": 13.6, "Sb": 52.1}}, "structure": {"cell": {"a": 7.219, "b": 14.234, "c": 7.035}, "sites": [["Ba", "8j", 0.1942, 0.36, 0], ["Al", "4a", 0, 0, 0.25], ["Sb", "8j", 0.2046, 0.1123, 0]], "relaxed_in": "r²SCAN+rVV10", "starting_structure": "a calculated one from the Alexandria database"}, "ground_state": {"method": "r²SCAN+rVV10", "program": "our DFT code", "energy_above_hull_meV_per_atom": 111, "magnetic_order": "none"}, "run_times": {"this_property": ["Our DFT code, r²SCAN+rVV10 single point with Bader charges (10 atoms, 245 k-points): 14 s on 16 vCPUs (AMD EPYC)."]}}